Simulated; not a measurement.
{"formula": "Ag10Si3S11", "space_group": "P-1", "property": "relaxed structure and formation energy", "method": {"name": "r²SCAN", "program": "dft", "known_error": "On compounds other than oxides and halides in our tests, it missed measured formation enthalpies by 0.06 eV per atom and volumes by 1.6% on average. Its competing phases and elements may have used any of our builds. Put on one zero, their energies agreed within 0.13 meV per atom in nine of ten, but about one magnetic run in fifty ended in another state."}, "notes": ["The hull is built from a list of measured and predicted phases of these elements, in the same method. Most of those were relaxed by a learned potential and then loosely by DFT, which in a few left the potential's cell as it was.", "In our tests the cohesive energies of 22 transition metals missed by 0.4 eV per atom on average, and a compound carries its elements' errors in proportion.", "A label such as Ag1 counts that element's sites, in the structure's order.", "The formation energy is relative to fcc Ag, diamond Si and orthorhombic S₈.", "Our list of phases has no other structure of this formula, so none was compared.", "r²SCAN puts Cu's and Ag's filled d levels too high, so such a compound's gap is typically 0.6 to 1.1 eV too narrow, and can close."], "caution": "Some of these results are doubtful; see the notes after them.", "values": {"formation_energy_eV_per_atom": -0.4, "energy_above_hull_meV_per_atom": 0, "cohesive_energy_eV_per_atom": 3.53, "band_gap_eV": 1.39, "gap_is_direct": false, "least_direct_gap_eV": 1.68, "density_g_per_cm3": 5.12, "volume_Å3_per_atom": 20.48, "magnetic_order": "none", "dimensions_of_bonding": 3, "is_polar": false, "nearest_neighbours_Å": {"Si–S": 2.09, "Ag–S": 2.41}, "neighbours": {"Ag1": "4 S at 2.56 to 2.67 Å and 3 Ag (1 at 2.95, 1 at 3.00 and 1 at 3.14 Å) [AgS₄, with angles of 99 to 140°]", "Ag2 and Ag7": "5 S (4 at 2.54 to 2.78 and 1 at 3.29 to 3.38 Å) and 2 Ag at 2.91 to 3.14 Å [1 more S at 3.69 to 3.70 Å]", "Ag3": "5 S (3 at 2.54 to 2.66 and 2 at 3.18 to 3.28 Å) and 3 Ag (1 at 2.95, 1 at 3.15 and 1 at 3.22 Å) [1 more S at 3.91 Å]", "Ag4": "6 S (2 at 2.41 to 2.45 and 4 at 3.23 to 3.39 Å, the nearest two 173° apart) and 2 Ag at 2.99 and 3.09 Å [1 more S at 3.89 Å]", "Ag5": "3 S (1 at 2.52, 1 at 2.53 and 1 at 2.69 Å) and 2 Ag at 2.91 and 3.09 Å [AgS₃, flat, with angles of 107, 112 and 140°; 1 more S at 3.33 Å]", "Ag6": "4 S at 2.56 to 2.83 Å and 2 Ag at 3.06 and 3.19 Å [AgS₄, with angles of 91 to 133°]", "Ag8": "3 S (2 at 2.42 and 1 at 3.34 Å, the nearest two 161° apart), 3 Ag (1 at 2.96, 1 at 3.06 and 1 at 3.19 Å) and 1 Si at 3.34 Å [1 more S at 3.61 Å]", "Ag9": "4 S at 2.52 to 2.90 Å and 2 Ag at 2.96 and 3.22 Å [AgS₄, with angles of 79 to 155°]", "Ag10": "4 S (1 at 2.50, 1 at 2.56 and 2 at 2.76 Å) and 3 Ag (1 at 2.99, 1 at 3.00 and 1 at 3.15 Å) [AgS₄, with angles of 90 to 156°]", "Si1, Si2 and Si3": "4 S at 2.09 to 2.19 Å [SiS₄ tetrahedron, angles 102 to 115°]", "S1 and S6": "1 Si at 2.13 to 2.15 Å and 4 Ag at 2.54 to 2.74 Å", "S2, S3, S8, S9 and S10": "1 Si at 2.09 to 2.15 Å and 4 Ag (3 at 2.41 to 2.76 and 1 at 3.28 to 3.39 Å)", "S4": "1 Si at 2.14 Å and 4 Ag (2 at 2.42 to 2.52, 1 at 2.83 and 1 at 3.23 Å)", "S5": "1 Si at 2.13 Å and 5 Ag at 2.54 to 3.18 Å", "S7": "1 Si at 2.12 Å and 3 Ag (1 at 2.56, 1 at 2.59 and 1 at 2.69 Å)", "S11": "2 Si at 2.16 and 2.19 Å (115° apart) and 3 Ag (1 at 2.71, 1 at 3.29 and 1 at 3.38 Å)"}, "shortest_distances_of_other_pairs_Å": {"Si–Si": 3.68}, "lowest_mixture_of_other_formulas": [{"formula": "Ag8SiS6", "space_group": "Pna2_1", "share_of_atoms": 0.781, "formation_energy_eV_per_atom": -0.295, "structure_is_from": "the Materials Project"}, {"formula": "SiS2", "space_group": "Ibam", "share_of_atoms": 0.219, "formation_energy_eV_per_atom": -0.759, "structure_is_from": "the Materials Project"}], "energy_above_that_mixture_meV_per_atom": -3}, "measured": ["Measured on Ag10Si3S11 (triclinic): density 5.158 g/cm³ (calculated from X-ray cell).", "Measured on Ag10Si3S11 (triclinic): density 5.16 g/cm³ (experimental)."], "structure": {"cell": {"a": 6.433, "b": 12.389, "c": 13.569, "alpha": 68.7, "beta": 80.06, "gamma": 79.15}, "sites": [["Ag", "2i", 0.0087, 0.2668, 0.3129], ["Ag", "2i", 0.0588, 0.687, 0.4706], ["Ag", "2i", 0.1143, 0.9625, 0.6534], ["Ag", "2i", 0.2051, 0.5852, 0.0357], ["Ag", "2i", 0.2349, 0.4007, 0.8316], ["Ag", "2i", 0.2864, 0.8375, 0.1225], ["Ag", "2i", 0.2851, 0.3615, 0.6297], ["Ag", "2i", 0.3278, 0.0234, 0.9009], ["Ag", "2i", 0.3916, 0.9674, 0.2989], ["Ag", "2i", 0.3367, 0.7308, 0.8108], ["Si", "2i", 0.1938, 0.1793, 0.0639], ["Si", "2i", 0.3024, 0.5137, 0.3021], ["Si", "2i", 0.4845, 0.2094, 0.4604], ["S", "2i", 0.0168, 0.5258, 0.6647], ["S", "2i", 0.0312, 0.3285, 0.1049], ["S", "2i", 0.1053, 0.0175, 0.1782], ["S", "2i", 0.1111, 0.2021, 0.911], ["S", "2i", 0.1945, 0.8639, 0.5141], ["S", "2i", 0.285, 0.1564, 0.609], ["S", "2i", 0.3232, 0.6796, 0.3084], ["S", "2i", 0.3954, 0.1718, 0.3365], ["S", "2i", 0.4704, 0.4962, 0.1577], ["S", "2i", 0.4705, 0.8186, 0.9456], ["S", "2i", 0.4819, 0.3963, 0.4295]], "relaxed_in": "r²SCAN", "before_relaxation": {"source": "a calculated one from the Materials Project", "space_group": "P-1", "cell": {"a": 6.503, "b": 12.509, "c": 13.575, "alpha": 69.15, "beta": 79.74, "gamma": 78.21}, "sites": [["Ag", "2i", 0.0172, 0.2648, 0.3149], ["Ag", "2i", 0.0538, 0.6885, 0.4709], ["Ag", "2i", 0.1448, 0.9624, 0.6587], ["Ag", "2i", 0.1754, 0.534, 0.0382], ["Ag", "2i", 0.2489, 0.4018, 0.8362], ["Ag", "2i", 0.2726, 0.8273, 0.121], ["Ag", "2i", 0.296, 0.3629, 0.6316], ["Ag", "2i", 0.307, 0.0276, 0.8827], ["Ag", "2i", 0.3532, 0.9722, 0.3121], ["Ag", "2i", 0.3578, 0.7223, 0.8218], ["Si", "2i", 0.1967, 0.1752, 0.0627], ["Si", "2i", 0.2979, 0.5122, 0.3006], ["Si", "2i", 0.4876, 0.2109, 0.4607], ["S", "2i", 0.0192, 0.5267, 0.6654], ["S", "2i", 0.0231, 0.32, 0.1116], ["S", "2i", 0.1035, 0.0156, 0.1748], ["S", "2i", 0.1157, 0.2085, 0.9071], ["S", "2i", 0.1902, 0.863, 0.517], ["S", "2i", 0.2926, 0.1607, 0.6106], ["S", "2i", 0.3176, 0.677, 0.308], ["S", "2i", 0.403, 0.1701, 0.337], ["S", "2i", 0.4604, 0.4972, 0.1525], ["S", "2i", 0.47, 0.8243, 0.9423], ["S", "2i", 0.4825, 0.3972, 0.4271]]}}, "notes_on_the_results": {"notes": ["DFT reaches this structure both by itself and after a learned potential has taken the relaxation's first steps. No distortion of lower symmetry was looked for, except any that an order of spins or orbitals brings, so the crystal may be unstable against one.", "The crystal's relaxation moved far from the starting structure.", "Through its 3 to 6 S, each Ag shares a face with 0 to 1 Ag, edges with 0 to 4 Ag and 0 to 2 Si, and corners with 6 to 11 Ag (Ag–S–Ag 64 to 174°) and 2 to 4 Si. Through its 4 S, Si1 shares an edge with 1 Ag, and corners with 14 Ag. Through its 4 S, Si2 shares an edge with 1 Ag, and corners with 12 Ag and 1 Si (Si–S–Si 115°). Through its 4 S, Si3 shares edges with 4 Ag, and corners with 8 Ag and 1 Si (Si–S–Si 115°).", "No moments survive from a start with parallel spins.", "The band gap is indirect, from the zone-boundary point k = (0.5, 0.5, 0.5) to Γ. The least direct gap lies at Γ. Here k is in the reciprocal axes of the conventional cell."]}, "run_times": {"relaxation_and_ground_state": ["The learned potential PET-MAD, first guess at the structure, which DFT may not use (48 atoms): 17 s on 4 vCPUs (Intel Xeon).", "r²SCAN single point, 2 runs (48 atoms, 12 k-points, spin-polarised): 22 to 25 s each on 16 vCPUs.", "r²SCAN single point (48 atoms, 48 k-points): 3.9 min on 4 vCPUs (Intel Xeon Platinum 8124M).", "r²SCAN relaxation, 2 runs (48 atoms): 70 s (8 k-points, 9 steps) and 1.8 min (12 k-points, 6 steps) on 4 vCPUs.", "r²SCAN single point with band energies, 3 runs (48 atoms, 12 k-points): from 30 s (bands at 15 k-points) to 1.9 min (bands at 86 k-points) on 16 vCPUs (Intel Xeon), summing to 3.5 min.", "Together these used 97 vCPU-minutes."]}}